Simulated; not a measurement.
{"material": "amorphous Si₃₇B₃₅H₂₈ at 2.081 g/cm³", "nominal_atomic_percent": {"B": 35.0, "H": 28.0, "Si": 37.0}, "how_its_cells_were_made": "Learned potentials (NEPs) cooled 6 melts of about 124 atoms (starting temperature 2100 to 2300 K) at 4.6 to 20 K/ps, at the stated density. Of several coolings of each, the amorphous one of lowest energy was annealed by the learned potential PET-MAD. The amorphous ones were 6 from NEP89. VASP, in r²SCAN+rVV10 without spin, then relaxed each glass's atoms at 0 K. Springs hindered gas molecules from forming while it was hot. The density is an input. So fast a quench leaves far more dangling bonds than a real film has, and the composition may really crystallise or unmix.", "cell": "Number 2 of 6. One cell's values scatter about the glass's.", "atoms_in_the_cell": {"B": 44, "H": 34, "Si": 46}, "structure": {"method": "A learned potential's quench, last relaxed in r²SCAN+rVV10 by our DFT code.", "cubic_cell_side_angstrom": 11.287, "positions_angstrom": {"B": [[2.12, 7.64, 7.31], [8.05, 6.25, 8.7], [1.85, 3.0, 3.11], [2.09, 9.95, 0.37], [9.74, 7.04, 9.05], [9.64, 5.37, 9.21], [3.32, 5.45, 5.01], [3.66, 5.26, 7.85], [4.63, 5.19, 6.18], [4.28, 6.74, 5.5], [2.85, 9.22, 3.07], [4.11, 10.27, 2.47], [8.98, 7.31, 0.55], [6.78, 5.59, 9.94], [2.07, 6.21, 8.33], [10.13, 6.31, 10.73], [1.89, 4.82, 7.38], [3.54, 7.09, 8.21], [1.02, 10.51, 10.49], [9.55, 8.15, 10.38], [2.81, 7.75, 2.05], [3.18, 4.29, 6.33], [8.32, 8.05, 9.17], [3.63, 10.72, 0.79], [8.11, 4.51, 9.49], [8.87, 5.65, 0.69], [4.82, 6.64, 7.14], [2.36, 8.2, 0.41], [2.38, 6.94, 5.57], [1.18, 6.3, 6.82], [1.8, 5.16, 5.69], [2.42, 10.6, 2.03], [3.62, 9.27, 11.09], [7.31, 6.54, 0.16], [9.32, 4.55, 10.7], [6.89, 7.26, 9.79], [4.06, 7.91, 0.8], [11.26, 5.52, 3.09], [1.62, 9.01, 1.8], [4.35, 8.5, 2.44], [4.84, 9.46, 1.07], [7.91, 8.16, 10.8], [3.66, 7.84, 6.63], [7.66, 4.68, 11.13]], "H": [[0.8, 0.4, 10.33], [7.9, 3.55, 8.83], [5.64, 4.61, 5.95], [9.77, 5.4, 6.56], [7.72, 6.14, 7.55], [1.56, 6.18, 9.4], [10.53, 7.37, 8.23], [1.48, 8.59, 7.59], [8.17, 8.97, 8.44], [3.93, 7.56, 9.22], [0.58, 6.6, 2.97], [1.73, 7.49, 10.99], [2.57, 9.28, 4.23], [10.03, 3.62, 10.96], [3.52, 5.65, 10.98], [5.85, 7.76, 9.51], [0.98, 9.86, 9.39], [6.52, 6.7, 1.04], [3.33, 5.22, 3.84], [2.55, 6.69, 2.51], [11.27, 6.26, 11.08], [10.41, 4.83, 8.47], [4.66, 6.99, 0.37], [1.2, 3.99, 7.89], [6.01, 3.24, 7.53], [0.48, 8.82, 2.07], [0.03, 6.53, 6.76], [3.91, 9.02, 6.17], [5.68, 5.22, 9.69], [4.13, 4.59, 8.71], [7.68, 9.33, 11.23], [5.92, 6.94, 7.42], [1.9, 7.55, 4.69], [5.16, 7.41, 4.89]], "Si": [[10.41, 9.95, 10.55], [7.83, 4.87, 4.29], [8.81, 1.1, 3.79], [4.96, 9.99, 7.08], [7.46, 0.54, 8.26], [7.23, 10.18, 6.56], [6.57, 2.08, 6.79], [5.07, 0.37, 3.58], [7.1, 10.81, 4.24], [5.65, 7.32, 3.32], [6.44, 10.28, 0.35], [2.95, 4.58, 0.52], [9.02, 6.31, 5.67], [3.77, 3.67, 2.6], [8.25, 2.8, 5.3], [0.67, 4.15, 4.41], [8.8, 2.75, 2.1], [4.67, 0.84, 5.9], [5.28, 2.01, 1.87], [0.69, 10.8, 6.74], [5.74, 0.21, 9.78], [5.84, 4.97, 3.05], [7.79, 0.41, 1.59], [0.97, 4.48, 1.72], [9.27, 8.29, 2.24], [10.76, 11.16, 3.55], [9.85, 10.48, 1.51], [8.69, 8.56, 5.83], [7.56, 8.58, 3.76], [4.11, 9.92, 9.23], [10.58, 2.76, 5.79], [9.68, 1.45, 0.34], [9.51, 0.59, 9.41], [2.11, 10.93, 8.62], [11.01, 1.46, 7.8], [10.83, 9.4, 5.16], [0.72, 2.26, 1.08], [2.48, 2.55, 10.75], [1.14, 1.31, 5.27], [6.81, 3.67, 1.35], [10.49, 7.26, 3.98], [1.91, 1.94, 8.53], [1.49, 0.91, 2.86], [2.95, 2.31, 6.44], [9.43, 5.0, 2.51], [4.26, 1.16, 0.01]]}}, "density": {"method": "It's an input.", "g_per_cm3": 2.08}, "pressure": {"method": "The static pressure at that density, in r²SCAN+rVV10 by our DFT code.", "known_error": "It was within 1.5 GPa of VASP's in 19 films. It depends on the quench, and isn't a prediction of a deposited film's stress.", "gpa": 3.0}, "thermal_conductivity": {"method": "Calculated by the harmonic theory of Allen and Feldman, in r²SCAN+rVV10 without spin, by our plane-wave PAW DFT code. That relaxed the cell's atoms again at its volume, to 0.003 eV/Å, and found its force constants by perturbation theory, at 500 eV and the k-point (¼, ¼, ¼). They were interpolated to 4×4×4 wavevectors, with the long-ranged forces of the Born charges. A mode's diffusivity sums its couplings to the others by the heat flux, and we gave that sum's delta function a Gaussian's standard deviation of 1.5 meV, which is four spacings of the lower half of the modes. The modes have Bose–Einstein statistics, and the structure is frozen at every temperature. Anharmonicity, the long free paths of sound waves, any electrons' heat and a film's interfaces are left out.", "known_error": "It failed its check, and can read far too low. For 17 films of silicon nitride, silicon and carbon at room temperature, it gave a median 0.7 of the measured value, and 0.4 to 1.0 for eight in ten. It told them apart no better than one constant does. Hydrogenated silicon came out at a third of the measured value, and a bulk diamond-like carbon at under a tenth. Three carbon films read 0.8 to 1.5 at room temperature, and 0.4 to 0.9 at 100 K.", "cautions": ["Some of these results are doubtful; see the notes after them."], "at_300_k_w_per_m_k": 0.525, "along_x_y_and_z_at_300_k_w_per_m_k": [0.506, 0.547, 0.521], "by_temperature_w_per_m_k": {"100 K": 0.313, "150 K": 0.407, "200 K": 0.463, "250 K": 0.5, "300 K": 0.525, "400 K": 0.555, "500 K": 0.572, "600 K": 0.583}, "notes_on_the_results": {"cautions": ["In this cell, halving or doubling the Gaussian changes the value at 100 K by 11%."]}}, "dielectric_response": {"method": "Perturbation theory in r²SCAN+rVV10 by our DFT code, on a shifted 2×2×2 mesh, with the ions' part from the harmonic modes at Γ. One soft mode can dominate that part in a cell.", "known_error": "These weren't checked against measurements, and defect levels in a quenched cell's gap can inflate them. In 16 cells the electronic constant was a median 7% above that of a method in VASP, and the static one 11%. In this cell, the program warned that the k-points may be too few for this response.", "electronic_dielectric_constant": 14.8, "static_dielectric_constant": 18.7, "mean_born_charges_e": {"B": -0.2, "H": -0.4, "Si": 0.48}}, "run_times": ["r²SCAN+rVV10 relaxation, perturbation theory with a field and Allen–Feldman sums in our DFT code (124 atoms): 693 s on 16 vCPUs (AMD EPYC)."]}